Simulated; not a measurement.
{"formula": "Li6Fe5O12", "space_group": "C2", "property": "effective masses", "method": {"name": "r²SCAN+U without spin–orbit coupling or phonons, as the bare bands' conductivity masses, averaged over each edge's carriers at 300 K", "program": "The DFT code and BoltzTraP2 26.3.1"}, "notes": ["A carrier's mass is the harmonic mean over directions.", "The distance to the next band is the least at one k-point, among the states within 0.1 eV of the edge.", "A density-of-states mass is that of one band with both spins which would hold as many carriers.", "The moments are held in their order, which a real crystal may have lost at 300 K. Another order, even of nearly the same energy, can halve or double a heavy mass.", "These masses can depend strongly on the U, and with the same U two codes differed by a quarter in one of our tests. Real carriers in such a crystal may hop as small polarons, which are left out.", "Coordinates of k are in the reciprocal axes of the conventional cell.", "The remaining notes are on the crystal's structure and ground state.", "In our tests on oxides, the gap in r²SCAN with a U missed measured ones by 0.5 eV on average, and was about as often too wide as too narrow.", "r²SCAN+U can choose the wrong magnetic order, or give one to a crystal that really has none."], "caution": "Some of these results are doubtful; see the notes after them.", "values": {"electron_mass_mₑ": 3.6, "electron_masses_by_direction_mₑ": {"at 20° from [10−1]": 3.0, "along b": 3.9, "at 11° from [101]": 4.0}, "electron_density_of_states_mass_mₑ": 2.7, "effective_density_of_conduction_states_at_300_K_per_cm3": 1.1e+20, "conduction_bottom_at": "near k = (0, 0.82, 0.5)", "distance_to_the_next_conduction_band_of_its_spin_eV": 0.18, "distance_to_the_conduction_bottom_of_the_other_spin_eV": 1.06, "hole_mass_mₑ": 2.6, "hole_masses_by_direction_mₑ": {"at 10° from c": 1.5, "along b": 2.8, "at 10° from the normal to the bc plane": 8.6}, "hole_density_of_states_mass_mₑ": 4.8, "effective_density_of_valence_states_at_300_K_per_cm3": 2.7e+20, "valence_top_at": "near k = (0.24, 0.42, 0.11)", "distance_to_the_next_valence_band_of_its_spin_eV": 0.1, "distance_to_the_valence_top_of_the_other_spin_eV": 0.38}, "structure": {"cell": {"a": 5.267, "b": 8.507, "c": 9.391, "beta": 97.49}, "sites": [["Li", "2a", 0, 0, 0], ["Li", "2a", 0, 0.3316, 0], ["Li", "4c", 0.2317, 0.1672, 0.2389], ["Li", "4c", 0.2496, 0.847, 0.2438], ["Fe", "2a", 0, 0.6786, 0], ["Fe", "2b", 0, 0.1868, 0.5], ["Fe", "2b", 0, 0.8295, 0.5], ["Fe", "4c", 0.2433, 0.508, 0.2499], ["O", "4c", 0.0667, 0.0096, 0.3632], ["O", "4c", 0.0759, 0.5114, 0.8642], ["O", "4c", 0.1219, 0.8289, 0.8848], ["O", "4c", 0.1462, 0.1544, 0.8751], ["O", "4c", 0.1552, 0.3406, 0.3706], ["O", "4c", 0.1656, 0.6855, 0.3838]], "relaxed_in": "r²SCAN+U (U = 2.5 eV on Fe)", "starting_structure": "a calculated one from the Materials Project"}, "ground_state": {"method": "r²SCAN+U", "program": "dft", "energy_above_hull_meV_per_atom": 43, "magnetic_order": "ferrimagnetic"}, "notes_on_the_results": {"notes": ["HSE06 puts the conduction bottom at zone-boundary point k = (0, 1, 0.5), so the electrons' masses may differ from these.", "The gap of these bands, 0.53 eV, is well under HSE06's, 1.43, but HSE06 can overstate the gaps of such compounds, so either may be the nearer.", "The real crystal may be a metal, without these band edges."], "on_the_method": {"known_error": "We have no test on magnets or on bands as narrow as its electrons', whose masses depend strongly on the functional and the U, and whose real carriers often hop as small polarons."}}, "run_times": {"this_property": ["r²SCAN+U single point with band energies, 6 runs (23 atoms, 196 k-points, spin-polarised): from 28 s (bands at 2 k-points) to 3.6 min (bands at 320 k-points) on 16 vCPUs (Intel Xeon), summing to 11 min.", "BoltzTraP2, band interpolation and Boltzmann transport (23 atoms, 7 bands, 584 irreducible k-points): 8 s on 4 vCPUs (AMD EPYC).", "Together these used 3.0 vCPU-hours."]}}